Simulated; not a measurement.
{"formula": "Sr3Pd4Sn2As2", "space_group": "P-3m1", "property": "orbital make-up of the electronic states", "method": {"name": "r²SCAN, with Löwdin's projections of the states", "program": "our DFT code", "known_error": "In our tests on 61 crystals, our DFT code and VASP agreed within 0.05 eV on a centre and 1 point on a share nine times in ten, but another choice of orbitals often changes a share by 10 to 60% of itself, and typically moves a centre by 0.1 eV, or by 0.3 for an early metal's d and 0.7 for a metal's p."}, "notes": ["Our DFT code projects the states on free atoms' orbitals, made orthogonal by Löwdin's method, and our own script averages over energy, so counts and shares are approximate.", "A shell's centre is the mean energy of the middle 80% of its filled states, over all its element's atoms, and its marks are the means around their 10% and 90% points. Its count includes its share of the bonds, so a formally empty shell has one too.", "Energies are from the Fermi level, and states are counted down to −12 eV, or −17 for Sn 5s, Sn 5p, As 4s and As 4p. A shell may have gaps between its marks, so its centre is a mean and needn't be a level. Weight in a distant band can pull a mark far out, and the centre too.", "Densities of states are of both spins, and are converged to about 5%, except beside narrow peaks and in dips. Those at the Fermi level are averaged over about 0.1 eV, so beside a steep edge they take in its tail.", "The rest of the states lies in shells that aren't named, such as most elements' outer s, or in no orbital, as between the atoms. Most metals' empty p shells aren't projected on, so their neighbours' counts and shares take in part of that weight.", "The empty d shell of Sr is projected on for the shares, and not for the counts.", "The d shell of Sr is wide enough to take in part of the neighbours' states, so its weight at the Fermi level can be too high.", "These states are calculated without spin–orbit coupling, which would split Sn 5p."], "structure": {"cell": {"a": 4.437, "c": 15.744}, "sites": [["Sr", "1a", 0, 0, 0], ["Sr", "2c", 0, 0, 0.2633], ["Pd", "2d", "1/3", "2/3", 0.1335], ["Pd", "2d", "1/3", "2/3", 0.6015], ["Sn", "2d", "1/3", "2/3", 0.4322], ["As", "2d", "1/3", "2/3", 0.8599]], "relaxed_in": "r²SCAN", "starting_structure": "a calculated one from the Alexandria database"}, "values": {"filled_shells": {"Pd 4d": {"electrons_per_atom": 9.5, "centre_eV": -3.01, "lower_mark_eV": -4.2, "upper_mark_eV": -1.6}, "Sn 5s": {"electrons_per_atom": 1.5, "centre_eV": -7.39, "lower_mark_eV": -9.3, "upper_mark_eV": -1.9}, "Sn 5p": {"electrons_per_atom": 2.7, "centre_eV": -2.82, "lower_mark_eV": -5.4, "upper_mark_eV": -0.4}, "As 4s": {"electrons_per_atom": 1.7, "centre_eV": -10.71, "lower_mark_eV": -11.0, "upper_mark_eV": -7.3}, "As 4p": {"electrons_per_atom": 4.3, "centre_eV": -2.5, "lower_mark_eV": -4.4, "upper_mark_eV": -0.5}}, "states_at_the_fermi_level_per_eV_per_atom": 0.26, "mean_states_per_eV_per_atom_in_ranges_from_the_fermi_level": {"−1.5 to 0 eV": 0.6, "−0.3 to 0 eV": 0.31, "0 to 0.3 eV": 0.33, "0 to 1.5 eV": 0.33}, "shares_at_the_fermi_level_percent": {"Sn 5p": 29, "Pd 4d": 24, "As 4p": 22, "Sr 4d": 14, "Sn 5s": 2, "As 4s": 1, "the rest": 8}, "states_at_the_fermi_level_per_eV_per_atom_of_its_element": {"Sr 4d": 0.13, "Pd 4d": 0.18, "Sn 5s": 0.028, "Sn 5p": 0.42, "As 4s": 0.014, "As 4p": 0.32}}, "ground_state": {"method": "r²SCAN", "program": "our DFT code", "energy_above_hull_meV_per_atom": 95, "magnetic_order": "none"}, "notes_on_the_results": {"notes": ["Within 1.5 eV of the Fermi level the density of states, per eV and atom and averaged over about 0.1 eV, is highest (0.95) at −0.50 eV. Within 1.5 eV of the Fermi level it is lowest (0.19) at +1.05 eV."]}, "run_times": {"this_property": ["Our DFT code, r²SCAN single point with density of states, 2 runs (11 atoms, 243 k-points, 1,445-point k-mesh for the density of states): 38 to 45 s each on 16 vCPUs (Intel Xeon).", "Of these, the runs added for the analysis of the shells (methods run: r²SCAN) used 10 vCPU-minutes.", "Of these, the runs added for the analysis of the Fermi level (methods run: r²SCAN) used 12 vCPU-minutes.", "A calculation may also rest on runs that weren't added for it."]}}